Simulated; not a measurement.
{"material": "amorphous SiO₂/largely crystalline HfO₂ with an oxide layer of 75% Lu and 25% V", "family": "dipole layers between amorphous silica and largely crystalline hafnia", "design": {"dopant": "Lu", "codopant": "V", "share": 25}, "added_cations_1e14_per_cm2": {"Lu": 5.44, "V": 1.81}, "method": "Learned potentials made this structure. NEP89 quenched the two films, and PET-MAD relaxed them, and then, with every mass set to 25 u, melted the middle of the stack at 5000 K, held it at 3200 K for 4.5 ps, cooled it to 1400 K in 9 ps and then to 100 K, and relaxed it. r²SCAN at 500 eV (PAW, Γ point, dipole correction) then relaxed it for up to 12 steps, towards 0.12 eV/Å. Atoms tagged 0 stayed where the potentials put them, and those tagged 2 moved as one body. The undoped stacks' and crystalline oxides' values were calculated beforehand in the DFT code, with the same PAW files. A threshold shift is the vacuum step of a blank, which is the same stack with a layer of HfO₂, less this stack's.", "check_against_measurements": "This method missed its check: for six elements, differences between mean shifts were 0.32 V off, where 0.25 was allowed and predicting no change gives 0.44. That supports a large change's direction, and not its size. The other quantities are unchecked. No measured shift was compared for Lu. No measured shift was compared for V.", "limits": "There is no silicon channel, gate metal or fixed charge, and the layer was put at the interface by hand. The potentials have no explicit long-range electrostatics. PET-MAD's energies favour large dipoles more than r²SCAN's do, so it probably exaggerates differences between layers. The slab's free faces can set its gap. The melt's height is fixed by an assumed volume for each oxide, which the added thickness mostly repeats.", "note": "This is one small glass. Its step scatters from glass to glass by 0.6 to 1.2 V, depending on the layer, so only the mean of many is a prediction. A state's shares are as the DFT code divides it among the atoms, and another division would give other shares.", "zero_of_the_shifts": "The blank only adds HfO₂ to HfO₂, which should shift nothing, yet its vacuum step lies 0.26 ± 0.05 V from that of the stack with no layer, for an unknown cause. So the zero of these shifts is unsure by about that much, and those from the blank were mostly more negative than the measured ones. This layer's mean shift is negative from the blank and positive from the stack with no layer, so the calculation doesn't show which way it moves a threshold.", "threshold_shift_of_all_cells_V": {"mean": -0.107, "standard_error": 0.081, "cells": 127, "mean_from_the_stack_with_no_layer": 0.166}, "r2SCAN": {"vacuum_step_hafnia_less_silica_eV": -0.975, "slab_gap_eV": 1.948, "highest_filled_state_shares": {"Si": 0.0, "O": 0.95, "Hf": 0.05, "Lu": 0.0, "V": 0.0}, "lowest_empty_state_shares": {"Si": 0.0, "O": 0.27, "Hf": 0.01, "Lu": 0.01, "V": 0.7}, "threshold_shift_V": -0.803, "largest_force_left_eV_per_angstrom": 0.093, "dopants": {"Lu": {"effective_coordination_number": 4.83, "oxygen_bond_angstrom": 2.181, "share_of_its_oxygens_on_Si": 0.36, "share_of_its_oxygens_on_Hf": 0.61}, "V": {"effective_coordination_number": 3.82, "oxygen_bond_angstrom": 1.721, "share_of_its_oxygens_on_Si": 0.12, "share_of_its_oxygens_on_Hf": 0.62}}, "Si_O_Si_bridges": 41, "oxygens_on_one_Si": 14, "O_O_bonds": 0}, "structure_from_the_learned_potentials": {"cell_angstrom": [10.5, 10.5, 29.0], "elements": "Si O O Si O O O O O O O O O O Si O O O O Si O Si O Si O O O Si O O Si O Si Si O O O O O Si O O Si Si Si Si Si O O O O O O Si Si O O O Si Si Si Si O O O O O O Si Si O O O O O Hf O O Hf Hf O O O Hf Hf O Hf O Hf O O Hf O O O O O O O O O O Hf Hf O Hf O Hf Hf Hf O O Hf O O O O O O O O Hf O O O O O O Hf O O Hf O Hf Hf O Hf O Hf Hf Hf O O O O Lu O O O Lu O Lu O O Lu O O O O O O V Lu V Lu O", "tags": "0110000011001011011111110101001001100110111010111110011011000011000001101222211212122212221112222212212111211111211122111211212112221111222121221111111111111111111111", "positions_angstrom": [[5.218, 5.362, 7.804], [1.996, 6.665, 11.48], [8.314, 3.7, 9.154], [4.324, 3.213, 5.915], [1.137, 1.319, 5.731], [6.629, 0.207, 5.934], [0.399, 10.289, 7.885], [4.559, 6.758, 7.245], [0.4, 4.38, 9.378], [3.754, 2.067, 12.035], [2.836, 3.386, 5.274], [2.194, 7.564, 6.461], [0.979, 8.568, 9.864], [7.838, 1.337, 8.051], [1.017, 2.903, 9.036], [8.925, 6.181, 9.579], [4.456, 1.588, 6.044], [8.98, 8.828, 9.565], [6.186, 7.542, 14.554], [9.038, 1.72, 14.819], [5.547, 5.767, 9.371], [4.632, 9.62, 9.172], [4.307, 10.338, 10.588], [7.501, 1.929, 12.139], [0.028, 6.51, 5.313], [8.636, 1.514, 13.254], [10.154, 7.907, 7.466], [0.918, 7.947, 11.375], [5.563, 3.87, 5.039], [4.366, 4.037, 7.338], [2.07, 2.322, 11.758], [4.326, 9.26, 6.093], [7.028, 4.199, 5.741], [9.418, 4.856, 8.895], [9.889, 7.376, 11.605], [3.38, 8.829, 8.457], [7.637, 2.713, 5.949], [5.785, 8.484, 9.296], [4.11, 10.293, 13.318], [1.472, 2.885, 6.01], [4.623, 7.401, 11.289], [7.216, 7.302, 11.026], [7.199, 8.565, 15.301], [0.607, 7.782, 6.143], [3.556, 6.514, 12.065], [0.201, 0.11, 6.264], [8.725, 7.474, 10.474], [1.352, 1.065, 12.4], [1.438, 3.638, 12.373], [6.981, 3.417, 12.371], [4.797, 2.216, 15.009], [1.792, 2.91, 7.601], [9.182, 0.542, 5.952], [5.816, 7.159, 10.212], [8.6, 2.106, 9.248], [9.522, 5.233, 7.362], [8.127, 1.569, 10.686], [2.061, 2.399, 10.132], [10.381, 8.952, 8.698], [7.81, 1.194, 6.449], [5.103, 0.162, 6.486], [3.623, 8.076, 7.032], [10.199, 1.946, 9.046], [7.131, 8.118, 16.906], [5.194, 0.178, 8.093], [0.514, 9.245, 5.429], [6.644, 5.122, 7.036], [0.252, 3.848, 5.537], [9.777, 5.136, 5.775], [4.565, 0.599, 11.998], [6.124, 1.002, 12.255], [8.309, 4.967, 5.053], [8.489, 2.761, 18.448], [5.377, 8.509, 22.136], [5.378, 5.79, 21.952], [1.88, 7.045, 23.533], [1.879, 5.791, 21.952], [3.99, 5.973, 17.076], [4.806, 0.261, 15.166], [5.375, 1.789, 23.525], [6.987, 9.395, 20.05], [3.625, 0.496, 23.89], [8.4, 0.15, 17.768], [7.126, 9.627, 22.422], [0.127, 4.382, 22.439], [1.874, 3.264, 22.143], [1.795, 0.157, 19.781], [7.123, 2.937, 23.959], [8.874, 1.789, 23.528], [8.876, 3.268, 22.146], [5.317, 0.464, 17.348], [4.556, 6.75, 15.208], [1.073, 8.865, 15.918], [7.126, 8.191, 23.955], [1.87, 0.541, 21.938], [8.88, 5.796, 21.958], [8.873, 0.542, 21.939], [1.878, 8.511, 22.135], [2.815, 9.882, 18.126], [0.124, 2.936, 23.961], [5.375, 0.538, 21.938], [2.151, 3.486, 17.639], [3.626, 4.379, 22.432], [2.011, 3.344, 19.591], [0.253, 5.57, 17.579], [5.354, 2.974, 19.946], [3.628, 8.193, 23.954], [4.098, 6.463, 18.976], [7.006, 1.715, 17.422], [0.735, 4.12, 16.172], [0.098, 9.785, 20.28], [3.943, 8.747, 15.89], [5.377, 7.043, 23.534], [2.384, 4.292, 15.111], [3.53, 9.742, 20.401], [6.977, 4.007, 20.373], [7.123, 0.495, 23.894], [3.63, 5.748, 23.906], [5.051, 8.243, 18.796], [6.643, 10.061, 15.08], [3.508, 1.84, 19.69], [3.627, 9.628, 22.418], [5.801, 3.402, 17.934], [0.45, 4.586, 20.166], [7.128, 5.748, 23.912], [3.894, 4.967, 12.14], [8.878, 8.514, 22.144], [0.678, 1.88, 19.827], [7.73, 4.699, 18.519], [5.377, 3.264, 22.14], [0.135, 5.749, 23.915], [1.873, 1.789, 23.526], [3.277, 6.889, 13.661], [5.128, 10.217, 19.319], [7.146, 7.788, 18.825], [8.0, 5.216, 16.689], [0.128, 9.63, 22.42], [0.122, 0.495, 23.895], [8.88, 7.046, 23.54], [0.311, 6.369, 19.344], [7.126, 4.382, 22.437], [8.705, 6.457, 19.167], [3.624, 2.937, 23.955], [0.131, 8.192, 23.954], [0.474, 0.263, 17.832], [5.093, 3.576, 13.184], [5.084, 4.898, 14.868], [3.772, 4.496, 20.053], [2.188, 6.974, 19.219], [1.517, 5.328, 13.417], [6.161, 6.025, 18.92], [4.092, 3.756, 16.386], [1.231, 8.793, 12.666], [0.086, 5.581, 14.919], [9.139, 1.048, 19.779], [9.775, 0.282, 15.278], [10.228, 2.753, 15.175], [7.72, 2.087, 15.652], [6.452, 1.347, 19.528], [9.791, 8.363, 17.708], [8.734, 8.325, 14.947], [2.518, 9.517, 16.498], [1.059, 10.33, 13.95], [9.827, 9.922, 16.998], [9.332, 6.723, 16.187], [2.616, 0.443, 15.55]]}, "structure_after_r2SCAN": {"cell_angstrom": [10.5, 10.5, 29.0], "elements": "Si O O Si O O O O O O O O O O Si O O O O Si O Si O Si O O O Si O O Si O Si Si O O O O O Si O O Si Si Si Si Si O O O O O O Si Si O O O Si Si Si Si O O O O O O Si Si O O O O O Hf O O Hf Hf O O O Hf Hf O Hf O Hf O O Hf O O O O O O O O O O Hf Hf O Hf O Hf Hf Hf O O Hf O O O O O O O O Hf O O O O O O Hf O O Hf O Hf Hf O Hf O Hf Hf Hf O O O O Lu O O O Lu O Lu O O Lu O O O O O O V Lu V Lu O", "tags": "0110000011001011011111110101001001100110111010111110011011000011000001101222211212122212221112222212212111211111211122111211212112221111222121221111111111111111111111", "positions_angstrom": [[5.218, 5.362, 7.804], [1.96, 6.591, 11.376], [8.31, 3.713, 9.16], [4.324, 3.213, 5.915], [1.137, 1.319, 5.731], [6.629, 0.207, 5.934], [0.399, 10.289, 7.885], [4.559, 6.758, 7.245], [0.408, 4.361, 9.376], [3.615, 1.988, 12.076], [2.836, 3.386, 5.274], [2.194, 7.564, 6.461], [0.984, 8.558, 9.846], [7.838, 1.337, 8.051], [1.004, 2.879, 9.025], [8.968, 6.184, 9.581], [4.456, 1.588, 6.044], [8.979, 8.832, 9.567], [5.931, 7.469, 14.457], [8.765, 1.612, 14.807], [5.551, 5.764, 9.365], [4.622, 9.618, 9.161], [4.216, 10.345, 10.539], [7.41, 1.905, 12.102], [0.028, 6.51, 5.313], [8.502, 1.387, 13.215], [10.154, 7.907, 7.466], [0.928, 7.908, 11.339], [5.563, 3.87, 5.039], [4.366, 4.037, 7.338], [1.961, 2.243, 11.731], [4.326, 9.26, 6.093], [7.028, 4.199, 5.741], [9.431, 4.85, 8.893], [9.887, 7.378, 11.6], [3.38, 8.829, 8.457], [7.637, 2.713, 5.949], [5.765, 8.487, 9.352], [4.063, 10.157, 13.222], [1.472, 2.885, 6.01], [4.599, 7.308, 11.324], [7.216, 7.272, 11.024], [6.911, 8.495, 15.241], [0.607, 7.782, 6.143], [3.496, 6.377, 12.012], [0.201, 0.11, 6.264], [8.719, 7.472, 10.466], [1.194, 0.996, 12.341], [1.316, 3.582, 12.284], [6.932, 3.39, 12.411], [4.542, 2.097, 15.0], [1.792, 2.91, 7.601], [9.182, 0.542, 5.952], [5.797, 7.139, 10.24], [8.581, 2.118, 9.243], [9.522, 5.233, 7.362], [8.074, 1.575, 10.666], [2.033, 2.314, 10.106], [10.381, 8.952, 8.698], [7.81, 1.194, 6.449], [5.103, 0.162, 6.486], [3.623, 8.076, 7.032], [10.176, 1.94, 9.035], [6.798, 7.984, 16.824], [5.194, 0.178, 8.093], [0.514, 9.245, 5.429], [6.644, 5.122, 7.036], [0.252, 3.848, 5.537], [9.777, 5.136, 5.775], [4.466, 0.552, 11.964], [6.007, 1.027, 12.184], [8.309, 4.967, 5.053], [8.058, 2.638, 18.354], [4.895, 8.482, 22.002], [4.896, 5.763, 21.818], [1.398, 7.018, 23.4], [1.397, 5.764, 21.818], [3.645, 5.864, 16.999], [4.495, 0.136, 15.108], [4.893, 1.762, 23.391], [6.573, 9.315, 19.967], [3.143, 0.469, 23.756], [8.024, -0.006, 17.666], [6.644, 9.6, 22.288], [-0.355, 4.355, 22.306], [1.392, 3.238, 22.009], [1.363, 0.115, 19.635], [6.641, 2.91, 23.826], [8.392, 1.762, 23.394], [8.394, 3.241, 22.013], [4.947, 0.328, 17.264], [4.338, 6.643, 15.178], [0.739, 8.727, 15.799], [6.644, 8.164, 23.822], [1.388, 0.514, 21.805], [8.399, 5.769, 21.824], [8.391, 0.516, 21.805], [1.397, 8.484, 22.002], [2.451, 9.856, 17.977], [-0.358, 2.909, 23.827], [4.893, 0.512, 21.804], [1.8, 3.406, 17.53], [3.144, 4.352, 22.298], [1.546, 3.292, 19.482], [-0.079, 5.498, 17.41], [4.904, 2.843, 19.852], [3.146, 8.166, 23.821], [3.707, 6.345, 18.9], [6.61, 1.609, 17.308], [0.462, 4.045, 16.043], [-0.344, 9.738, 20.151], [3.626, 8.623, 15.813], [4.895, 7.016, 23.401], [2.103, 4.245, 14.995], [3.072, 9.679, 20.268], [6.512, 3.913, 20.254], [6.641, 0.468, 23.761], [3.148, 5.721, 23.773], [4.664, 8.135, 18.713], [6.362, 9.993, 15.069], [3.035, 1.784, 19.604], [3.146, 9.601, 22.284], [5.392, 3.271, 17.836], [0.018, 4.582, 19.992], [6.646, 5.721, 23.778], [3.877, 4.844, 12.032], [8.396, 8.487, 22.01], [0.22, 1.828, 19.657], [7.343, 4.597, 18.44], [4.895, 3.237, 22.006], [-0.347, 5.722, 23.781], [1.391, 1.762, 23.393], [3.126, 6.723, 13.594], [4.701, 10.103, 19.205], [6.748, 7.693, 18.754], [7.637, 5.064, 16.596], [-0.354, 9.603, 22.286], [-0.36, 0.468, 23.761], [8.398, 7.019, 23.406], [-0.074, 6.373, 19.136], [6.644, 4.355, 22.303], [8.313, 6.365, 19.049], [3.142, 2.91, 23.822], [-0.35, 8.165, 23.82], [0.105, 0.135, 17.704], [5.002, 3.469, 13.186], [4.861, 4.791, 14.854], [3.333, 4.428, 19.944], [1.815, 6.939, 19.046], [1.273, 5.301, 13.309], [5.778, 5.926, 18.788], [3.759, 3.664, 16.313], [1.258, 8.726, 12.643], [-0.243, 5.458, 14.754], [8.68, 0.939, 19.668], [9.428, 0.157, 15.259], [9.993, 2.598, 15.15], [7.426, 2.018, 15.57], [6.036, 1.24, 19.413], [9.523, 8.179, 17.634], [8.462, 8.277, 14.925], [2.174, 9.396, 16.367], [0.686, 10.26, 13.849], [9.462, 9.753, 16.922], [8.971, 6.55, 16.057], [2.288, 0.304, 15.368]]}, "run_times": ["melt and quench of 2 cells with the learned potential PET-MAD, 64 runs (166 atoms): 2,154 to 5,784 s each on 4 vCPUs (AMD EPYC, Intel Xeon).", "r²SCAN relaxation, 128 runs (166 atoms): 105 to 1,331 s each on 16 vCPUs (AMD EPYC, Intel Xeon).", "HSE06 single point, 4 runs (166 atoms): 448 to 877 s each on 16 vCPUs (AMD EPYC, Intel Xeon)."]}